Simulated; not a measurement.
{"formula": "Ag3PS4", "space_group": "Pmn2_1", "property": "vacancy", "of": {"defect": "Ag vacancy", "site": ["Ag", "4b", 0.2234, 0.2996, 0.4452], "charge": 0}, "method": {"name": "r²SCAN supercell, relaxed in a fixed cell", "program": "dft", "known_error": "In 25 pure metals the vacancy's energy was 0.3 eV from the measured one on average and up to 1.1 eV off, and five vacancies other than O's in compounds with a gap were 0.2 to 1.1 eV too low; no alloy or metallic compound was checked, and of magnetic compounds only two oxides, whose O vacancies were 0.3 and 0.9 eV too high."}, "notes": ["It is in a supercell of 64 atoms that repeats every 12.2 Å.", "In the compound the chemical potential of Ag is at most its element's, and wherever it is lower, the vacancy costs less by as much.", "This functional tends to spread holes that may really be localised, with a distortion and a deep level, and no starting structure was made to localise one.", "Only the neutral defect was calculated, though in a crystal with a gap a charged one may cost less.", "An element's sites are numbered in the order in which the structure lists them.", "The remaining notes are on the crystal's structure and ground state.", "r²SCAN puts Cu's and Ag's filled d levels too high, so such a compound's gap is typically 0.6 to 1.1 eV too narrow, and can close."], "caution": "Some of these results are doubtful; see the notes after them.", "values": {"formation_energy_with_its_atom_put_in_its_element_eV": 0.61, "the_same_with_no_atom_moved_eV": 0.91, "element_as": "fcc Ag (space group Fm-3m)", "change_of_net_moment_muB": null}, "structure": {"cell": {"a": 7.638, "b": 6.907, "c": 6.51}, "sites": [["Ag", "2a", 0, 0.1479, 0], ["Ag", "4b", 0.2234, 0.2996, 0.4452], ["P", "2a", 0, 0.8054, 0.4688], ["S", "2a", 0, 0.0763, 0.6011], ["S", "2a", 0, 0.8084, 0.1543], ["S", "4b", 0.2202, 0.6568, 0.567]], "relaxed_in": "r²SCAN", "starting_structure": "a measured one from the Crystallography Open Database"}, "ground_state": {"method": "r²SCAN", "program": "dft", "energy_above_hull_meV_per_atom": 0, "magnetic_order": "none"}, "notes_on_the_results": {"notes": ["Of the sites that DFT relaxed, the cheapest is Ag2.", "Relaxing moves the nearest atoms: 4 S by 0.09 to 0.28 Å inwards.", "It has no moment in this cell, where both spins share an odd number of electrons equally, though a lone vacancy would have at least one unpaired. The crystal's gap in r²SCAN is 1.52 eV, and the vacancy leaves 1.0 holes in the valence band or near it. Electrons or holes crowd the band of so small a cell, and an estimate of that, 0.14 eV, has been taken off the energy. Even so, the vacancy's energy can lie 0.5 eV from a lone one's.", "A learned potential (PET-OMat) gave DFT its first guesses, and found no other low minimum by pushing the atoms around this vacancy. From the undistorted crystal, DFT reached the same energy. Also relaxed: Ag1, 0.05 eV higher (its largest move is S's 0.36 Å)."]}, "run_times": {"this_property": ["The learned potential PET-OMat, relaxations of a supercell with a vacancy (63 atoms, 2 defect positions): 72 s on 16 vCPUs (AMD EPYC).", "r²SCAN relaxation in a fixed cell, 5 runs (4 k-points): from 79 s (64 atoms, 5 steps) to 6.2 min (63 atoms, 6 steps) on 16 vCPUs, summing to 15 min.", "r²SCAN single point, 12 runs: from 30 s (63 atoms, 4 k-points) to 2.4 min (63 atoms, 4 k-points, spin-polarised) on 16 vCPUs, summing to 16 min.", "r²SCAN single point, 3 runs: from 11 s (16 atoms, 16 k-points) to 65 s (63 atoms, 4 k-points) on 4 vCPUs (Intel Xeon), summing to 1.8 min.", "Together these used 8.9 vCPU-hours.", "Its runs, timed or not, include those on the perfect crystal, but not any shared ones behind its element's energy."]}}